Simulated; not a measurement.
{"formula": "Y3Co2In3", "space_group": "C2/m", "property": "electric field gradients and quadrupole couplings", "method": {"name": "r²SCAN", "program": "dft", "known_error": "In our tests on 74 crystals, none a known magnet or with a U, 83 quadrupole couplings lay typically 10% from the measured ones, but small ones can be far off, and in four salts with nearly degenerate d orbitals Fe's Mössbauer splittings were mostly 1.6 to 3 times too large."}, "notes": ["The gradients are for atoms at rest. Vzz is the tensor's principal value of largest size. A coupling is the size of eQVzz/h, for the isotope's tabulated quadrupole moment Q (Stone, IAEA, INDC(NDS)-0833, 2021). A site's number counts its element's sites in the structure's order.", "Spin–orbit coupling is left out, which can move the gradients at and beside In. In our tests it moved some heavy elements' by next to nothing, and Bi's in Bi₂Se₃ by over half.", "The gradients are those of the magnetic state, whose order, uneven filling of the orbitals or slight distortion can give a site a gradient or an asymmetry that the structure's symmetry forbids. Where it makes a site's atoms differ, the largest is given. An NQR line leaves out the hyperfine field of that order, which would split it.", "The remaining notes are on the crystal's structure and ground state.", "r²SCAN puts the magnetic metals Cr, Fe and Co too low in energy beside many of their compounds, so one that has been made can seem unstable, most of all where that element is among its competing phases.", "r²SCAN can give a metal moments that are too large, or that the real one lacks, and can choose the wrong order."], "caution": "Some of these results are doubtful; see the notes after them.", "structure": {"cell": {"a": 17.476, "b": 4.154, "c": 5.076, "beta": 98.75}, "sites": [["Y", "2a", 0, 0, 0], ["Y", "4i", 0.162, 0, 0.5717], ["Co", "4i", 0.2298, 0, 0.0808], ["In", "2d", 0, 0.5, 0.5], ["In", "4i", 0.3655, 0, 0.9283]], "relaxed_in": "r²SCAN", "starting_structure": "a calculated one from the Alexandria database"}, "values": {"sites": {"Y1": {"Vzz_1e21_V_per_m2": 3.27, "asymmetry": 0.15}, "Y2": {"Vzz_1e21_V_per_m2": -6.13, "asymmetry": 0.26}, "Co": {"Vzz_1e21_V_per_m2": 2.92, "asymmetry": 0.44, "isotope": "59Co", "quadrupole_coupling_size_MHz": 29.6, "highest_NQR_line_MHz": 6.22}, "In1": {"Vzz_1e21_V_per_m2": 5.45, "asymmetry": 0.58, "Vzz_axis": "at 70° to its shortest bond (to Y)", "isotope": "115In", "quadrupole_coupling_size_MHz": 102, "highest_NQR_line_MHz": 16.5}, "In2": {"Vzz_1e21_V_per_m2": 12.3, "asymmetry": 0.24, "Vzz_axis": "at 85° to its shortest bond (to Co)", "isotope": "115In", "quadrupole_coupling_size_MHz": 230, "highest_NQR_line_MHz": 38.1}}}, "ground_state": {"method": "r²SCAN", "program": "dft", "energy_above_hull_meV_per_atom": 92, "magnetic_order": "antiferromagnetic", "kind_of_order_is_decided_in_this_method": false}, "notes_on_the_results": {"notes": ["By Löwdin's projections, In1's p orbital along the axis of Vzz holds 0.71 electrons, and the two across it 0.81 each on average; In2's p orbital along the axis of Vzz holds 0.81 electrons, and the two across it 0.89 each on average. These counts move charge from anions to cations, so they compare only between sites with like neighbours, and to about 0.03 electron. In our tests an imbalance of under 0.2 electron followed the gradient poorly.", "At Y1, Y2 and Co, a coarser mesh of k-points may change the gradient by up to a quarter, or by 0.04 × 10²¹ V/m² where it is small.", "The remaining notes are on the crystal's structure and ground state.", "The magnetic order is undecided, since the lowest states are too close to rank with confidence."]}, "run_times": {"this_property": ["r²SCAN single point with electric field gradients, 2 runs (16 atoms, spin-polarised): 82 s (240 k-points) and 2.6 min (525 k-points) on 16 vCPUs (AMD EPYC).", "r²SCAN single point (16 atoms, 288 k-points, spin-polarised): 1.7 min on 16 vCPUs (AMD EPYC).", "Together these used 91 vCPU-minutes."]}}